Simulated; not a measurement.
{"property": "hyperfine couplings of a paramagnetic defect, as ESR and ENDOR would see them", "host": "α-quartz SiO₂", "formula": "SiO2", "defect": "N on a site of O next to an interstitial Cu", "symbol": "N_O–Cu_i", "charge": -1, "spin_S": "1/2", "method": "Every coupling is calculated by DFT, and not measured, in the plane-wave PAW program VASP 6.6.1 (a patched build), with the tensors as in Szász, Hornos, Marsman and Gali (Phys. Rev. B 88, 075202). Each is under its method's name: the screened hybrid HSE06; DD-PBE0, an unscreened hybrid with a share of 1/ε∞ = 0.417 of exact exchange (with ε∞ from r²SCAN in our DFT code); the meta-GGA r²SCAN; or the GGA PBEsol. With less exact exchange a trapped carrier tends to spread further. The cell has 144 sites, on r²SCAN's lattice from our DFT code, with the Γ point alone, a cutoff of 450 eV and the PAW files Cu_pv, N, O and Si_GW. The starting structure and the spin came from an earlier search over sites, shapes and spins, in r²SCAN and HSE06 in our DFT code. HSE06 relaxed it at that spin, aiming at forces under 0.05 eV/Å. Each method was then made self-consistent at that one structure and spin, from HSE06's orbitals. The contact term includes VASP's perturbative term for the core's polarisation at Cu, N and O, which VASP finds with a GGA's potential in every method. It leaves out the frozen core's polarisation at Si. The calculation is scalar-relativistic, with no spin–orbit coupling, and so has no g shift and no orbital term. It has no vibrations either. Nuclear spins, moments and abundances are from EasySpin's table, after Stone (IAEA INDC(NDS)-0658 and 0650).", "lab_check": "For transition-metal guests' own nuclei, the method missed its check against 28 measured couplings: HSE06's median error in a coupling's size was 39%, with 8 within 30%. DD-PBE0's was 39%, r²SCAN's 51% and PBEsol's 48%. Even the 16 d³ and d⁵ ions of V to Fe, which have little orbital moment, were all too small in size in HSE06, by 30 to 57%. The 5 d⁷ and d⁸ ions of Co, Ni and Cu, whose orbital term is left out, were all too large, by 15 to 216%. For nuclei other than transition-metal guests' own, the method passed its check against 73 measured couplings of 45 centres: HSE06's median error in a coupling's size was 7%, with 65 within 30%. DD-PBE0's was 7%, r²SCAN's 10% and PBEsol's 19%. HSE06's median error in 16 measured quadrupole couplings' sizes was 8%, and 58 of 71 centres had the point group of their source's model. Signs weren't checked, and many of the measured values were read from abstracts or from others' tables. Another 8 measured centres have no finished calculation.", "known_error": "In tests in HSE06 on a few centres, the largest coupling of the atom with the most spin changed by up to 7% in a cell twice as large (5 centres, in SiC, AlN, Si₃N₄ and HfO₂), by up to 3% with a higher cutoff and finer grids (9 centres), and by under 1% when relaxed further (10). In the first two of those tests, weaker couplings changed by up to 11% and 6%. All of those were at the Γ point. For five more centres in smaller cells of InGaZnO₄, In₂O₃ and ZnO, three of them at a mean-value point, the higher cutoff and finer grids changed none by over 4%. In narrower gaps the spin reaches further, and the errors are larger: for Se⁺ in Si, in PBEsol, 512 sites on a mesh changed the nearest Si's coupling by about 20%, and a weaker one by over a factor of two. Each PAW file was tested on a few small radicals or free ions, against all-electron X2C in PySCF in the same functional, with the coupling's operator by our own code. Each isotope below has VASP's error in a for the worst test with s-like spin, and for the worst with pure p or d spin, whose a comes from polarisation alone, where there was such a test. Those errors are percentages of the all-electron HSE06 value, and a positive one lies on the side away from zero. With p or d spin, much of r²SCAN's and PBEsol's difference from HSE06 in a is this error in the core's treatment, so b and the atoms' spins compare the functionals more fairly. The field gradients weren't tested in that way. Quadrupole couplings of B, Zn, Ga, Ge and In may be somewhat off. Searching 61 defects again, with three times the random moves, found a lower state at 7 of their 183 stable charges (4%).", "definitions": "Couplings are for H = S·A·I, with the state's whole spin S, and include the sign of the isotope's magnetic moment. The isotropic part a is the contact term. The axial part b is half of the dipolar principal value of largest size, so an axial tensor has a + 2b along its axis and a − b across it. At g = 2, 28.0 MHz splits a line by 1 mT. Vzz is the electric field gradient's principal value of largest size, and η is |Vxx − Vyy|/|Vzz|. In the methods other than HSE06, b and Vzz are from the principal values whose axes lie nearest to HSE06's. An atom's spin is the net spin, in electrons, of all the space that is nearer to it than to any other atom, so a vacancy's is shared among its neighbours. The parts by angular momentum are those within its PAW sphere, which misses much of a diffuse orbital and can take in some of a neighbour's. Places are in Å from the defect's middle. They and the axes are in the Cartesian frame of the primitive cell below. A small v is a vacancy.", "notes": ["In the search this charge was never the lowest, at any Fermi level in the gap, so it would be seen only out of equilibrium, as after light or irradiation."], "structure_in_HSE06": {"in_words": "One Cu lies between the sites, with 1 N at 1.90 Å, 3 Si at 2.31 to 2.88 Å and 3 O at 2.36 to 2.74 Å. One N lies on a 2-fold site of O, with 2 Si at 1.64 Å and 1 Cu at 1.90 Å. Those two atoms are 1.90 Å apart.", "atoms_as_element_x_y_z_spin": ["Cu -0.86 0.39 0.12 0.30", "N 0.86 -0.39 -0.12 0.03", "Si 1.86 0.73 0.54 0.00", "Si 0.75 -1.56 -1.26 0.00", "Si -3.10 0.71 0.56 0.25", "O -2.74 -0.02 2.05 0.14"]}, "spin_on_all_atoms_by_element": {"HSE06": {"Cu": 0.3, "N": 0.03, "O": 0.41, "Si": 0.26}, "DD-PBE0": {"Cu": 0.3, "N": 0.03, "O": 0.4, "Si": 0.27}, "r²SCAN": {"Cu": 0.31, "N": 0.04, "O": 0.41, "Si": 0.24}, "PBEsol": {"Cu": 0.31, "N": 0.04, "O": 0.42, "Si": 0.22}}, "isotopes": {"⁶³Cu": {"I": "3/2", "γ/2π_MHz/T": 11.3, "Q_barn": -0.22, "natural_abundance_percent": 69.17, "tests_on_radicals": {"with pure d spin": {"all_electron_a_in_HSE06_MHz": -367, "VASP's_error_percent": {"HSE06": -21, "r²SCAN": 2}}, "with s-like spin": {"all_electron_a_in_HSE06_MHz": 5937, "VASP's_error_percent": {"HSE06": 1, "r²SCAN": 1, "PBEsol": 3}}, "VASP's_error_in_b_in_HSE06_percent": 6}}, "¹⁴N": {"I": "1", "γ/2π_MHz/T": 3.078, "Q_barn": 0.02044, "natural_abundance_percent": 99.632, "tests_on_radicals": {"with s-like spin": {"all_electron_a_in_HSE06_MHz": 127, "VASP's_error_percent": {"HSE06": 2, "r²SCAN": 13, "PBEsol": 5}}, "with pure p spin": {"all_electron_a_in_HSE06_MHz": 26.2, "VASP's_error_percent": {"HSE06": 6, "r²SCAN": 67, "PBEsol": 22}}, "VASP's_error_in_b_in_HSE06_percent": 3}}, "²⁹Si": {"I": "1/2", "γ/2π_MHz/T": -8.465, "natural_abundance_percent": 4.6832, "tests_on_radicals": {"with s-like spin": {"all_electron_a_in_HSE06_MHz": -416, "VASP's_error_percent": {"HSE06": 1, "r²SCAN": -5, "PBEsol": 2}}, "with pure p spin": {"all_electron_a_in_HSE06_MHz": -145, "VASP's_error_percent": {"HSE06": 3, "r²SCAN": -15, "PBEsol": 8}}, "VASP's_error_in_b_in_HSE06_percent": -1}}, "¹⁷O": {"I": "5/2", "γ/2π_MHz/T": -5.774, "Q_barn": -0.0256, "natural_abundance_percent": 0.038, "tests_on_radicals": {"with s-like spin": {"all_electron_a_in_HSE06_MHz": -275, "VASP's_error_percent": {"HSE06": 3, "r²SCAN": 15, "PBEsol": 6}}, "with pure p spin": {"all_electron_a_in_HSE06_MHz": -58.8, "VASP's_error_percent": {"HSE06": 5, "r²SCAN": 69, "PBEsol": 19}}, "VASP's_error_in_b_in_HSE06_percent": 2}}}, "about_the_shells": "No symmetry was imposed on the runs. The approximate point group has those of the crystal's operations that keep the nearby atoms within 0.07 Å (0.2 Å in a flexible network, if its bonds match), and the main spins and their couplings within 15%, in HSE06 or on a mesh if one was run. Spins and tensors are averaged over it, since the supercell and its k-point often have less symmetry than the defect. Where they split like nuclei by more than that, the group found is too low. A shell is the nuclei of one element that lie about as far from the defect's middle and whose principal values match within about 5% of the largest, by symmetry or by chance. Its values are their mean, and its place, neighbours and axis are those of one of them. Only the defect's own atoms, those with the most spin and the most strongly coupled are given, and none that lies nearly as close to the defect's image in the next cell. The values are for one frozen structure, whose spin can be gathered on fewer atoms than ESR finds. A real centre that hops or tunnels between like distortions shows their average, and one on another of the host's sites may differ.", "approximate_point_group": "C1", "shells": [{"nucleus": "⁶³Cu", "count": 1, "role": "the defect's own and the one with the most spin in HSE06", "place_Å": "-0.86 0.39 0.12", "neighbours": "1 N at 1.90 Å, 1 Si at 2.31 Å and 1 O at 2.36 Å", "spin_on_each_atom": {"HSE06": 0.304, "DD-PBE0": 0.302, "r²SCAN": 0.307, "PBEsol": 0.31}, "spin_in_its_sphere_in_HSE06": {"s": 0.091, "p": 0.035, "d": -0.015}, "isotropic_a_MHz": {"HSE06": 2415, "DD-PBE0": 2393, "r²SCAN": 2450, "PBEsol": 2365}, "core's_part_of_a_in_HSE06_MHz": 13.1, "axial_b_MHz": {"HSE06": 46.5, "DD-PBE0": 49.9, "r²SCAN": 45.1, "PBEsol": 42.4}, "principal_values_in_HSE06_MHz": [2508, 2383, 2355], "axis_of_b_in_HSE06": "0.95 -0.07 -0.32", "quadrupole_coupling_eQVzz/h_MHz": {"HSE06": 65.7, "DD-PBE0": 73.6, "r²SCAN": 62.5, "PBEsol": 52.5}, "η_in_HSE06": 0.36}, {"nucleus": "¹⁴N", "count": 1, "role": "the defect's own", "place_Å": "0.86 -0.39 -0.12", "from_the_nearest_atom_with_the_most_spin_Å": 1.9, "neighbours": "2 Si at 1.64 Å and 1 Cu at 1.90 Å", "spin_on_each_atom": {"HSE06": 0.03, "DD-PBE0": 0.025, "r²SCAN": 0.036, "PBEsol": 0.041}, "spin_in_its_sphere_in_HSE06": {"s": 0.005, "p": 0.02}, "isotropic_a_MHz": {"HSE06": 12.9, "DD-PBE0": 11.5, "r²SCAN": 15.5, "PBEsol": 16.0}, "core's_part_of_a_in_HSE06_MHz": -1.23, "axial_b_MHz": {"HSE06": 1.69, "DD-PBE0": 1.5, "r²SCAN": 2.03, "PBEsol": 2.08}, "principal_values_in_HSE06_MHz": [16.3, 11.3, 11.2], "axis_of_b_in_HSE06": "0.92 -0.13 -0.37", "quadrupole_coupling_eQVzz/h_MHz": {"HSE06": -1.49, "DD-PBE0": -1.47, "r²SCAN": -1.41, "PBEsol": -1.45}, "η_in_HSE06": 0.42}, {"nucleus": "²⁹Si", "count": 1, "place_Å": "-3.10 0.71 0.56", "from_the_nearest_atom_with_the_most_spin_Å": 2.31, "neighbours": "4 O at 1.65 to 1.74 Å and 1 Cu at 2.31 Å", "spin_on_each_atom": {"HSE06": 0.249, "DD-PBE0": 0.268, "r²SCAN": 0.233, "PBEsol": 0.204}, "spin_in_its_sphere_in_HSE06": {"s": 0.042, "p": 0.065, "d": 0.026}, "isotropic_a_MHz": {"HSE06": -388, "DD-PBE0": -422, "r²SCAN": -348, "PBEsol": -314}, "axial_b_MHz": {"HSE06": -25.1, "DD-PBE0": -27.8, "r²SCAN": -23.2, "PBEsol": -19.4}, "principal_values_in_HSE06_MHz": [-438, -366, -360], "axis_of_b_in_HSE06": "0.99 -0.10 -0.08"}, {"nucleus": "¹⁷O", "count": 1, "place_Å": "-2.65 1.51 -0.92", "from_the_nearest_atom_with_the_most_spin_Å": 2.36, "neighbours": "2 Si at 1.60 to 1.74 Å and 1 Cu at 2.36 Å", "spin_on_each_atom": {"HSE06": 0.168, "DD-PBE0": 0.165, "r²SCAN": 0.172, "PBEsol": 0.171}, "spin_in_its_sphere_in_HSE06": {"s": 0.018, "p": 0.124}, "isotropic_a_MHz": {"HSE06": -161, "DD-PBE0": -169, "r²SCAN": -166, "PBEsol": -148}, "core's_part_of_a_in_HSE06_MHz": 19.9, "axial_b_MHz": {"HSE06": -26.4, "DD-PBE0": -26.2, "r²SCAN": -27.2, "PBEsol": -26.0}, "principal_values_in_HSE06_MHz": [-214, -135, -134], "axis_of_b_in_HSE06": "0.61 -0.43 0.66", "quadrupole_coupling_eQVzz/h_MHz": {"HSE06": -4.36, "DD-PBE0": -4.48, "r²SCAN": -4.15, "PBEsol": -4.03}, "η_in_HSE06": 0.42}, {"nucleus": "¹⁷O", "count": 1, "place_Å": "-2.74 -0.02 2.05", "from_the_nearest_atom_with_the_most_spin_Å": 2.74, "neighbours": "2 Si at 1.60 to 1.71 Å", "spin_on_each_atom": {"HSE06": 0.137, "DD-PBE0": 0.139, "r²SCAN": 0.135, "PBEsol": 0.13}, "spin_in_its_sphere_in_HSE06": {"s": 0.011, "p": 0.099}, "isotropic_a_MHz": {"HSE06": -96.8, "DD-PBE0": -107, "r²SCAN": -94.8, "PBEsol": -79.2}, "core's_part_of_a_in_HSE06_MHz": 16.8, "axial_b_MHz": {"HSE06": -21.8, "DD-PBE0": -22.3, "r²SCAN": -21.6, "PBEsol": -19.9}, "principal_values_in_HSE06_MHz": [-140, -75.6, -74.4], "axis_of_b_in_HSE06": "-0.60 -0.27 0.75", "quadrupole_coupling_eQVzz/h_MHz": {"HSE06": -4.6, "DD-PBE0": -4.7, "r²SCAN": -4.37, "PBEsol": -4.3}, "η_in_HSE06": 0.48}, {"nucleus": "¹⁷O", "count": 1, "place_Å": "-4.13 -0.40 -0.10", "from_the_nearest_atom_with_the_most_spin_Å": 3.37, "neighbours": "2 Si at 1.60 to 1.65 Å", "spin_on_each_atom": {"HSE06": 0.019, "DD-PBE0": 0.02, "r²SCAN": 0.018, "PBEsol": 0.019}, "spin_in_its_sphere_in_HSE06": {"s": 0.002, "p": 0.011}, "isotropic_a_MHz": {"HSE06": -15.1, "DD-PBE0": -15.3, "r²SCAN": -14.8, "PBEsol": -14.7}, "core's_part_of_a_in_HSE06_MHz": 1.82, "axial_b_MHz": {"HSE06": -2.84, "DD-PBE0": -2.98, "r²SCAN": -2.87, "PBEsol": -2.53}, "principal_values_in_HSE06_MHz": [-20.8, -12.3, -12.2], "axis_of_b_in_HSE06": "0.99 0.13 0.10", "quadrupole_coupling_eQVzz/h_MHz": {"HSE06": -5.34, "DD-PBE0": -5.43, "r²SCAN": -5.09, "PBEsol": -5.08}, "η_in_HSE06": 0.45}, {"nucleus": "¹⁷O", "count": 1, "place_Å": "-4.06 1.92 1.14", "from_the_nearest_atom_with_the_most_spin_Å": 3.7, "neighbours": "2 Si at 1.59 to 1.65 Å", "spin_on_each_atom": {"HSE06": 0.009, "DD-PBE0": 0.008, "r²SCAN": 0.009, "PBEsol": 0.009}, "spin_in_its_sphere_in_HSE06": {"s": 0.001, "p": 0.004}, "isotropic_a_MHz": {"HSE06": -9.51, "DD-PBE0": -8.8, "r²SCAN": -9.47, "PBEsol": -11.0}, "core's_part_of_a_in_HSE06_MHz": 0.65, "axial_b_MHz": {"HSE06": -1.35, "DD-PBE0": -1.37, "r²SCAN": -1.39, "PBEsol": -1.26}, "principal_values_in_HSE06_MHz": [-12.2, -8.22, -8.1], "axis_of_b_in_HSE06": "0.95 -0.25 -0.16", "quadrupole_coupling_eQVzz/h_MHz": {"HSE06": -5.5, "DD-PBE0": -5.59, "r²SCAN": -5.25, "PBEsol": -5.23}, "η_in_HSE06": 0.42}, {"nucleus": "¹⁷O", "count": 1, "place_Å": "-1.73 -2.39 1.22", "from_the_nearest_atom_with_the_most_spin_Å": 3.11, "neighbours": "2 Si at 1.61 to 1.62 Å", "spin_on_each_atom": {"HSE06": 0.011, "DD-PBE0": 0.011, "r²SCAN": 0.011, "PBEsol": 0.011}, "spin_in_its_sphere_in_HSE06": {"s": 0.001, "p": 0.003}, "isotropic_a_MHz": {"HSE06": -8.07, "DD-PBE0": -7.54, "r²SCAN": -8.25, "PBEsol": -9.22}, "core's_part_of_a_in_HSE06_MHz": 0.46, "axial_b_MHz": {"HSE06": -0.97, "DD-PBE0": -1.0, "r²SCAN": -1.02, "PBEsol": -0.9}, "principal_values_in_HSE06_MHz": [-10.0, -7.12, -7.06], "axis_of_b_in_HSE06": "0.05 0.90 -0.43", "quadrupole_coupling_eQVzz/h_MHz": {"HSE06": -5.67, "DD-PBE0": -5.77, "r²SCAN": -5.43, "PBEsol": -5.38}, "η_in_HSE06": 0.12}], "agreement_between_methods": {"about": "Each is against HSE06. The overlap is 1 − Σ|s − s′|/Σ(|s| + |s′|) over all atoms, and is 1 where their spins are the same. The counts and the mean are over the shells above that have a principal value of 5 MHz or more in HSE06, and the mean is of the changes' sizes, in the principal value whose axis lies nearest to that of HSE06's largest.", "DD-PBE0": {"overlap_of_the_atoms'_spins": 0.98, "shells_with_the_same_sign_of_a": "8 of 8", "same_strongest_shell": true, "mean_change_in_the_largest_principal_value_percent": 6}, "r²SCAN": {"overlap_of_the_atoms'_spins": 0.98, "shells_with_the_same_sign_of_a": "8 of 8", "same_strongest_shell": true, "mean_change_in_the_largest_principal_value_percent": 5}, "PBEsol": {"overlap_of_the_atoms'_spins": 0.95, "shells_with_the_same_sign_of_a": "8 of 8", "same_strongest_shell": true, "mean_change_in_the_largest_principal_value_percent": 12}}, "host_crystal": {"space_group": "P3_221", "primitive_cell_Å": ["4.9192 0.0000 0.0000", "-2.4596 4.2602 0.0000", "0.0000 0.0000 5.4160"], "supercell_matrix": [[-2, 1, 0], [-2, -3, 0], [2, 1, 2]], "nearest_image_Å": 13}, "run_times": ["a rough start in PBEsol or PBEsol+U, an HSE06 relaxation, and the couplings in HSE06 and then in the three other methods, in VASP (145 atoms): 5,392 s on 16 vCPUs (AMD EPYC)."]}